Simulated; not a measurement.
{"series": "Ions by the loss of F from SnMe₄₋ₙFₙ, in the gas", "what_changes": "the number of Me ligands that F replaces, n", "about": "These values are gathered from the members' own records, and the series may have further members that aren't given here. A pair of members is compared in the methods that have both. The methods disagree on it if two put it in opposite orders, each by more than any stated margin, and it's otherwise too close to tell if one is within that margin. Signs are counted likewise. A percentage is null where the mean size is within the margin. Agreement between methods doesn't show that they're right.", "quantities": [{"quantity": "the threshold at 0 K of dissociative attachment, with the electron on what is lost, in eV", "methods_and_checks": ["A threshold is the least energy that an electron has to bring for the parts at rest, with no barrier or resonance calculated, and a negative one means that the step gives out energy. Single points in PySCF, in a triple-zeta basis with diffuse functions (quadruple zeta for CCSD(T)), on ωB97X-D3(BJ) structures, with a shared spin–orbit shift and, unless the value is vertical, zero-point energy. A member may never have been made. Each ion has the lowest form that any start reached. Other isomers weren't searched for, and may lie lower. Thresholds of attachment aren't checked against measurements."], "members": [{"member": "e⁻ + SnMe3F → SnMe3 + F⁻", "ωB97M-V": 2.0, "PBE0-D3(BJ)": 1.96, "r²SCAN-D4": 2.0, "B2GP-PLYP-D3(BJ)": 1.95, "CCSD(T)": 2.05}, {"member": "e⁻ + SnMe2F2 → SnMe2F + F⁻", "ωB97M-V": 1.86, "PBE0-D3(BJ)": 1.82, "r²SCAN-D4": 1.85, "B2GP-PLYP-D3(BJ)": 1.81, "CCSD(T)": 1.94}, {"member": "e⁻ + SnMeF3 → SnMeF2 + F⁻", "ωB97M-V": 1.53, "PBE0-D3(BJ)": 1.49, "r²SCAN-D4": 1.5, "B2GP-PLYP-D3(BJ)": 1.48, "CCSD(T)": 1.64}, {"member": "e⁻ + SnF4 → SnF3 + F⁻", "ωB97M-V": 1.17, "PBE0-D3(BJ)": 1.15, "r²SCAN-D4": 1.17, "B2GP-PLYP-D3(BJ)": 1.14, "CCSD(T)": 1.33}], "agreement": {"margin": 0.05, "all methods": {"on_each_member's_sign": {"agree": 4, "disagree": 0}, "on_each_pair's_order": {"agree": 6, "disagree": 0}}, "PBE0-D3(BJ) against ωB97M-V": {"on_each_member's_sign": {"agree": 4, "disagree": 0}, "on_each_pair's_order": {"agree": 6, "disagree": 0}, "mean_difference": -0.035, "mean_absolute_difference_as_percent_of_the_mean_size": 2.1, "mean_absolute_difference_in_changes_between_members_as_percent_of_their_mean_size": 2.1}, "r²SCAN-D4 against ωB97M-V": {"on_each_member's_sign": {"agree": 4, "disagree": 0}, "on_each_pair's_order": {"agree": 6, "disagree": 0}, "mean_difference": -0.01, "mean_absolute_difference_as_percent_of_the_mean_size": 0.6, "mean_absolute_difference_in_changes_between_members_as_percent_of_their_mean_size": 3.5}, "B2GP-PLYP-D3(BJ) against ωB97M-V": {"on_each_member's_sign": {"agree": 4, "disagree": 0}, "on_each_pair's_order": {"agree": 6, "disagree": 0}, "mean_difference": -0.045, "mean_absolute_difference_as_percent_of_the_mean_size": 2.7, "mean_absolute_difference_in_changes_between_members_as_percent_of_their_mean_size": 2.1}, "CCSD(T) against ωB97M-V": {"on_each_member's_sign": {"agree": 4, "disagree": 0}, "on_each_pair's_order": {"agree": 6, "disagree": 0}, "mean_difference": 0.1, "mean_absolute_difference_as_percent_of_the_mean_size": 6.1, "mean_absolute_difference_in_changes_between_members_as_percent_of_their_mean_size": 12.8}}}, {"quantity": "the threshold at 0 K of dissociative ionisation, in eV", "methods_and_checks": ["A threshold is the least energy that an electron has to bring for the parts at rest, with no barrier or resonance calculated, and a negative one means that the step gives out energy. Single points in PySCF, in a triple-zeta basis with diffuse functions (quadruple zeta for CCSD(T)), on ωB97X-D3(BJ) structures, with a shared spin–orbit shift and, unless the value is vertical, zero-point energy. A member may never have been made. Each ion has the lowest form that any start reached. Other isomers weren't searched for, and may lie lower. The check that follows covers only the members that are marked as within it. On 16 measured thresholds of dissociative ionisation (of halomethanes, three hydrides and three carbonyls), ωB97M-V is off by a mean of 0.25 eV (2.1%), which passes the limit of 3% that was set beforehand, as do its trends."], "members": [{"member": "e⁻ + SnMe3F → SnMe3⁺ + F + 2 e⁻", "ωB97M-V": 11.64, "PBE0-D3(BJ)": 11.48, "r²SCAN-D4": 11.68, "B2GP-PLYP-D3(BJ)": 11.59, "CCSD(T)": 11.75}, {"member": "e⁻ + SnMe2F2 → SnMe2F⁺ + F + 2 e⁻", "ωB97M-V": 12.26, "PBE0-D3(BJ)": 12.1, "r²SCAN-D4": 12.28, "B2GP-PLYP-D3(BJ)": 12.21, "CCSD(T)": 12.37}, {"member": "e⁻ + SnMeF3 → SnMeF2⁺ + F + 2 e⁻", "ωB97M-V": 13.21, "PBE0-D3(BJ)": 13.07, "r²SCAN-D4": 13.22, "B2GP-PLYP-D3(BJ)": 13.18, "CCSD(T)": 13.32}, {"member": "e⁻ + SnF4 → SnF3⁺ + F + 2 e⁻", "ωB97M-V": 14.65, "PBE0-D3(BJ)": 14.53, "r²SCAN-D4": 14.67, "B2GP-PLYP-D3(BJ)": 14.66, "CCSD(T)": 14.77}], "agreement": {"margin": 0.05, "all methods": {"on_each_member's_sign": {"agree": 4, "disagree": 0}, "on_each_pair's_order": {"agree": 6, "disagree": 0}}, "PBE0-D3(BJ) against ωB97M-V": {"on_each_member's_sign": {"agree": 4, "disagree": 0}, "on_each_pair's_order": {"agree": 6, "disagree": 0}, "mean_difference": -0.145, "mean_absolute_difference_as_percent_of_the_mean_size": 1.1, "mean_absolute_difference_in_changes_between_members_as_percent_of_their_mean_size": 1.4}, "r²SCAN-D4 against ωB97M-V": {"on_each_member's_sign": {"agree": 4, "disagree": 0}, "on_each_pair's_order": {"agree": 6, "disagree": 0}, "mean_difference": 0.0225, "mean_absolute_difference_as_percent_of_the_mean_size": 0.2, "mean_absolute_difference_in_changes_between_members_as_percent_of_their_mean_size": 0.9}, "B2GP-PLYP-D3(BJ) against ωB97M-V": {"on_each_member's_sign": {"agree": 4, "disagree": 0}, "on_each_pair's_order": {"agree": 6, "disagree": 0}, "mean_difference": -0.03, "mean_absolute_difference_as_percent_of_the_mean_size": 0.3, "mean_absolute_difference_in_changes_between_members_as_percent_of_their_mean_size": 2.0}, "CCSD(T) against ωB97M-V": {"on_each_member's_sign": {"agree": 4, "disagree": 0}, "on_each_pair's_order": {"agree": 6, "disagree": 0}, "mean_difference": 0.112, "mean_absolute_difference_as_percent_of_the_mean_size": 0.9, "mean_absolute_difference_in_changes_between_members_as_percent_of_their_mean_size": 0.3}}}, {"quantity": "the threshold at 0 K of dissociative attachment, with the electron on what remains, in eV", "methods_and_checks": ["A threshold is the least energy that an electron has to bring for the parts at rest, with no barrier or resonance calculated, and a negative one means that the step gives out energy. Single points in PySCF, in a triple-zeta basis with diffuse functions (quadruple zeta for CCSD(T)), on ωB97X-D3(BJ) structures, with a shared spin–orbit shift and, unless the value is vertical, zero-point energy. A member may never have been made. Each ion has the lowest form that any start reached. Other isomers weren't searched for, and may lie lower. Thresholds of attachment aren't checked against measurements."], "members": [{"member": "e⁻ + SnMe3F → SnMe3⁻ + F", "ωB97M-V": 3.78, "PBE0-D3(BJ)": 3.71, "r²SCAN-D4": 3.77, "B2GP-PLYP-D3(BJ)": 3.74, "CCSD(T)": 3.76}, {"member": "e⁻ + SnMe2F2 → SnMe2F⁻ + F", "ωB97M-V": 3.07, "PBE0-D3(BJ)": 3.03, "r²SCAN-D4": 3.11, "B2GP-PLYP-D3(BJ)": 3.05, "CCSD(T)": 3.11}, {"member": "e⁻ + SnMeF3 → SnMeF2⁻ + F", "ωB97M-V": 2.0, "PBE0-D3(BJ)": 1.96, "r²SCAN-D4": 2.07, "B2GP-PLYP-D3(BJ)": 1.96, "CCSD(T)": 2.08}, {"member": "e⁻ + SnF4 → SnF3⁻ + F", "ωB97M-V": 0.37, "PBE0-D3(BJ)": 0.34, "r²SCAN-D4": 0.49, "B2GP-PLYP-D3(BJ)": 0.31, "CCSD(T)": 0.5}], "agreement": {"margin": 0.05, "all methods": {"on_each_member's_sign": {"agree": 4, "disagree": 0}, "on_each_pair's_order": {"agree": 6, "disagree": 0}}, "PBE0-D3(BJ) against ωB97M-V": {"on_each_member's_sign": {"agree": 4, "disagree": 0}, "on_each_pair's_order": {"agree": 6, "disagree": 0}, "mean_difference": -0.045, "mean_absolute_difference_as_percent_of_the_mean_size": 2.0, "mean_absolute_difference_in_changes_between_members_as_percent_of_their_mean_size": 1.1}, "r²SCAN-D4 against ωB97M-V": {"on_each_member's_sign": {"agree": 4, "disagree": 0}, "on_each_pair's_order": {"agree": 6, "disagree": 0}, "mean_difference": 0.055, "mean_absolute_difference_as_percent_of_the_mean_size": 2.6, "mean_absolute_difference_in_changes_between_members_as_percent_of_their_mean_size": 3.7}, "B2GP-PLYP-D3(BJ) against ωB97M-V": {"on_each_member's_sign": {"agree": 4, "disagree": 0}, "on_each_pair's_order": {"agree": 6, "disagree": 0}, "mean_difference": -0.04, "mean_absolute_difference_as_percent_of_the_mean_size": 1.7, "mean_absolute_difference_in_changes_between_members_as_percent_of_their_mean_size": 1.1}, "CCSD(T) against ωB97M-V": {"on_each_member's_sign": {"agree": 4, "disagree": 0}, "on_each_pair's_order": {"agree": 6, "disagree": 0}, "mean_difference": 0.0575, "mean_absolute_difference_as_percent_of_the_mean_size": 2.9, "mean_absolute_difference_in_changes_between_members_as_percent_of_their_mean_size": 4.3}}}]}